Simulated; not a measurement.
{"film": "amorphous In–Ga–Zn oxide (In:Ga:Zn = 10:1:1)", "defect": "one H in an oxygen vacancy", "method": "Plane-wave PAW DFT in VASP 6.6.1, with the potentials In_d, Ga_d_GW, Zn, O and H, at 450 eV, in a periodic amorphous cell of about 72 metal atoms, made self-consistent at the one k-point (¼, ¼, ¼). Each run begins with a rough one in PBEsol, which in a charged cell gives a BRMIX warning, as it starts from neutral atoms. Every run is a single point at a structure that r²SCAN relaxed in our DFT code, in a cell that a learned potential had quenched. A defect's structure is a minimum from a search about one site. It needn't be the lowest there, nor its charge the stable one. The cell has one defect for about 100 O, and a uniform background cancels any charge. Its O are matched to the perfect film's by the least movement, which also names any vacant site, and a distance from the defect is from the nearest of that site and its H. r²SCAN and LAK are meta-GGAs, and HSE06 is a screened hybrid. A shift is a core electron's binding energy, as XPS sees it, less its element's mean in the perfect cell. An initial-state shift has no hole, and is that of the depth of r²SCAN's 1s level, for the metals too. A shift with the hole comes from the cost in total energy of taking an electron from one atom's O 1s, In 3d, Ga 2p or Zn 2p shell and out of the cell, while the valence electrons relax, without spin, and the atoms and the other core electrons are held. That cost less the 1s level's depth is set against its mean over eight O, or two atoms of that metal, drawn at random from the perfect cell, and the difference is added to the initial-state shift. A defect's cell is aligned with the perfect one on the levels of the half of the atoms that lie furthest from the defect. The atoms described are any hydroxyl's O, the nearest metal to any H on metal and, where electrons are trapped, the nearby metal or pair of metals whose spheres gain most s electrons in r²SCAN. Beside an H, those must also match the metals that hold the electrons in our DFT code. If that leaves no O or no metal, the most changed one is added, which is that within 4 Å whose 1s level the defect moves most, up or down. In, Ga and Zn count as bonded to O within 2.65, 2.35 and 2.5 Å, and to H within 2.45, 2.2 and 2.25, and H to O within 1.3.", "film's_making": "The film is modelled by 7 cubic, periodic and stoichiometric cells of 177 atoms, with no surface and no hydrogen of their own. A learned potential cooled each from a melt, at 30 K/ps from 1,900 to 700 K, at no pressure. Most compositions were cooled more slowly, but those like this one then tend to crystallise. 1 more of this film's cells was dropped for beginning to crystallise. r²SCAN relaxed the cells to zero pressure, though a cube keeps a shear stress of about 1 GPa, and aged them: it put a vacancy (neutral, and +2) or a proton at each O, or a hydride beside each metal atom, relaxed, undid that and relaxed again, and kept any form that was over 0.04 eV lower with no O–O or metal–metal bond. A wider search can still find lower ones. A sputtered or ALD film isn't made so, and its structure may differ.", "known_errors": "An initial-state shift can have the wrong sign beside a defect: in our first 450 or so defects, r²SCAN's hole added 0.4 to 1.0 eV at a hydroxyl, and took 0.3 to 1.0 eV from a metal with trapped electrons, 0.2 ± 0.1 from a hydride's metal and 0.1 ± 0.2 from an O beside a vacancy. Beside a charged defect that was alone, with no free carriers, the shifts would be roughly 0.2 eV higher for each positive charge and lower for each negative one, which can be 100% of them, and that isn't added. The few drawn atoms leave the zero of the shifts with a hole unsure by about 0.04 eV, or 8% of a shift of 0.5 eV. In five defects' cells, a cutoff of 600 eV or four k-points moved r²SCAN's shifts by at most 0.01 eV, or 2% of their mean size. Between gases, such shifts were within about 5% of those of PySCF with all electrons, though each metal had only two or three gases. No larger cell was tried, and no second code has repeated a film.", "lab_check": "Against hydroxyls' measured O 1s shifts in eight crystalline hydroxides and oxyhydroxides, r²SCAN's were 14% (0.16 eV) off on average, mostly too small, which passes our bar of 25%. LAK's and HSE06's were 12% off. In amorphous InGaZnO₄, ZnGa₂O₄ and ZnAl₂O₄, seven separations of O 1s from a metal's line, less the same in that metal's own oxide, were 92% (0.23 eV) off in r²SCAN, which misses that bar, though the sources themselves scatter by 0.1 to 0.3 eV. The shifts of metal–metal bonds in GaSe and InSe had the right sign and were 33% too small, but are too few for a test. No shift at a vacancy or a hydride was checked.", "series": "XPS shifts: single H atoms in oxygen vacancies in amorphous In–Ga–Zn oxide (In:Ga:Zn = 10:1:1)", "cell": {"name": "cell 6, site 79, from a later search", "atoms_with_no_defect": "In60 Ga6 Zn6 O105", "side_Å": 13.31, "film's_density_g/cm³": 6.57}, "charge": "−1", "hydrogen_is": "H on metal", "metals_about_the_vacant_site_in_the_perfect_film": "In4", "atoms_within_4_Å_of_the_defect_or_described_below,_by_their_numbers_in_this_cell,_xyz_in_Å": "the vacant site: 0.59 1.53 -0.98; H 176: 0.00 0.00 0.00; In 1: 0.02 0.96 -2.53; In 46: 0.12 0.98 1.48; In 26: 2.49 1.47 -0.94; O 143: -0.18 3.04 0.67; In 21: -0.46 3.86 -1.19; O 107: -0.17 -1.27 2.30; O 167: -2.16 0.98 1.30; O 155: -1.90 0.20 -1.93; Zn 66: -2.00 -1.04 1.55; O 173: 2.34 0.97 1.24; O 95: -0.75 2.96 -3.10; O 93: 0.60 -2.94 -0.71; In 9: 0.87 -2.78 1.29; O 89: 3.04 3.32 0.12; O 125: 3.02 -0.69 -1.40; O 112: 1.36 4.72 -1.99; O 118: -2.49 -2.36 0.25; In 47: -3.30 1.01 -0.46; In 14: -1.37 -2.88 -1.47; In 39: 1.77 -2.29 -2.37; O 87: 2.86 -1.96 1.41; O 108: -0.16 1.19 3.64; O 86: -0.08 0.67 -4.67; O 136: 4.24 1.51 -2.23; O 154: 2.21 2.54 -4.35; O 166: -3.14 2.94 -1.13", "about_this_form": ["In r²SCAN this form's highest filled level lies over the conduction edge or within 0.3 eV of it, so in a larger cell the band may take its electrons.", "Its H is bonded as at charge +1, and metals nearby trap the two further electrons. Except in Ga-rich films with no In, such forms nearly always lie over their site's form at +1 in HSE06, even with the Fermi level at the conduction edge."], "atoms": [{"line": "O 1s of atom 143", "is": "the most changed O within 4 Å", "neighbours_(and_how_many_O_each_metal_has)": "In at 2.05 Å (4 O), In at 2.11 Å (5 O), In at 2.23 Å (5 O)", "from_the_defect_Å": 2.37, "in_the_perfect_film": "In at 2.13 Å (5 O), In at 2.13 Å (5 O), In at 2.29 Å (6 O), In at 2.31 Å (5 O)", "moved_from_there_Å": 0.5, "initial-state_shift_in_r²SCAN_eV": 0.15, "of_which_the_change_from_the_perfect_film_eV": -0.44, "shift_with_the_hole_eV": {"r²SCAN": 0.02, "LAK": 0.03, "HSE06": 0.01}}, {"line": "In 3d of atom 46", "is": "the nearest metal to an H on metal", "neighbours": "O at 2.19, 2.23, 2.23, 2.29 and 2.42 Å; H at 1.78 Å; nearest metal Zn at 2.94 Å", "from_the_defect_Å": 1.78, "in_the_perfect_film": "O at 2.13, 2.20, 2.21, 2.29, 2.29 and 2.42 Å; nearest metal Zn at 3.08 Å", "moved_from_there_Å": 0.17, "initial-state_shift_in_r²SCAN_eV": 0.18, "of_which_the_change_from_the_perfect_film_eV": -0.57, "shift_with_the_hole_eV": {"r²SCAN": -0.01, "LAK": -0.01, "HSE06": -0.03}}, {"line": "In 3d of atom 1", "is": "a metal with a share of the trapped electrons", "neighbours": "O at 2.15, 2.17 and 2.22 Å; nearest metal In at 2.98 Å", "from_the_defect_Å": 1.74, "in_the_perfect_film": "O at 2.06, 2.09, 2.11 and 2.15 Å; nearest metal In at 3.23 Å", "moved_from_there_Å": 0.48, "s_electrons_gained_in_r²SCAN": 0.13, "initial-state_shift_in_r²SCAN_eV": 0.47, "of_which_the_change_from_the_perfect_film_eV": -0.28, "shift_with_the_hole_eV": {"r²SCAN": -0.1, "LAK": -0.11, "HSE06": -0.1}}, {"line": "In 3d of atom 26", "is": "a metal with a share of the trapped electrons", "neighbours": "O at 2.17, 2.20, 2.25 and 2.27 Å; nearest metal In at 2.98 Å", "from_the_defect_Å": 1.91, "in_the_perfect_film": "O at 2.12, 2.12, 2.15, 2.16 and 2.18 Å; nearest metal Ga at 3.14 Å", "moved_from_there_Å": 0.3, "s_electrons_gained_in_r²SCAN": 0.07, "initial-state_shift_in_r²SCAN_eV": 0.42, "of_which_the_change_from_the_perfect_film_eV": 0.23, "shift_with_the_hole_eV": {"r²SCAN": -0.13, "LAK": -0.16, "HSE06": -0.13}}], "other_atoms_within_4_Å": {"columns": "the atom (and its neighbours), its distance from the defect in Å, its initial-state shift in r²SCAN, and the change in that from the perfect film, in eV", "rows": ["In 21 (4 O, was 5 O) 2.56 0.41 -0.03", "O 107 (In3Zn) 2.63 0.04 -0.39", "O 167 (In3Zn) 2.71 0.39 -0.17", "O 155 (In3) 2.72 -0.19 -0.29", "Zn 66 (4 O) 2.74 0.32 -0.08", "O 173 (In4) 2.82 0.06 -0.18", "O 95 (In3Zn) 2.88 0.21 -0.09", "O 93 (In3) 3.08 -0.30 -0.03", "In 9 (5 O) 3.18 0.13 -0.12", "O 89 (In3) 3.23 -0.33 -0.15", "O 125 (In3Ga) 3.32 -0.04 0.01", "O 112 (In3Zn) 3.42 -0.09 -0.06", "O 118 (In3Zn) 3.43 0.26 -0.09", "In 47 (5 O) 3.48 0.23 0.02", "In 14 (5 O) 3.51 -0.23 -0.05", "In 39 (6 O) 3.74 -0.23 0.11", "O 87 (In4) 3.75 -0.05 -0.04", "O 108 (In4) 3.83 0.34 0.13", "O 86 (In4) 3.85 0.30 -0.18", "O 136 (In2Ga) 3.86 -0.19 -0.14", "O 154 (In3) 3.88 -0.14 -0.14", "O 166 (In2Zn) 3.99 0.03 0.01"]}, "initial-state_shifts_in_r²SCAN_of_the_cell's_104_O": {"mean_change_from_the_perfect_film_of_the_17_within_4_Å_eV": -0.13, "greatest_eV": {"here": 0.86, "at_the_same_sites_in_the_perfect_film": 0.9}, "number_over_+0.8_eV": {"here": 1, "at_the_same_sites_in_the_perfect_film": 1}}, "rough_addition_to_the_shifts_beside_the_defect_if_it_were_alone,_with_no_background_or_free_carriers,_as_a_point_charge_in_the_film's_calculated_static_permittivity_eV": -0.17, "mean_seconds_for_one_hole_on_16_vCPUs,_with_the_last_two_starting_from_r²SCAN's_orbitals": {"the start in PBEsol": 230, "r²SCAN": 326, "LAK": 497, "HSE06": 2605}, "run_times": ["r²SCAN ground state, with core levels and field gradients, in VASP, 2 runs (177 atoms): 629 to 793 s each on 16 vCPUs (AMD EPYC).", "single points with a core hole in r²SCAN, then LAK, then HSE06, in VASP, 4 runs (177 atoms): 2,624 to 5,567 s each on 16 vCPUs (AMD EPYC, Intel Xeon).", "LAK ground state, with core levels and field gradients, in VASP (177 atoms): 808 s on 16 vCPUs (Intel Xeon).", "HSE06 ground state, with core levels and field gradients, in VASP (177 atoms): 3,184 s on 16 vCPUs (AMD EPYC)."]}